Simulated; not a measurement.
{"title": "Br₂ breaking the Si–Si back bond of (*Si)₂SiBr₂, on Si(100)-(2×1), with one H on each dimer atom (after 1 HBr)", "sort": "cleavage of a back bond", "process": "chemical etching, by neutral molecules or atoms in a vacuum, with no ions, light or solvent", "equation": "(*Si)₂SiBr₂ + Br₂(g) → (*Si)SiBr₃ + *SiBr", "notation": "A star marks an atom that is bound to the rest of the solid, a dot a dangling bond, and (g) one molecule or atom in the gas.", "surface": "Si(100)-(2×1), with one H on each dimer atom. On the reacting Si atom, Br took the place of H. The surface had already been through (*Si)₂(*SiH)SiBr + HBr(g) → (*Si)₂SiBr₂ + *SiH₂. Each earlier step gave the lowest such product that a search found, whatever its barrier.", "molecules": ["Br₂, bromine"], "series": [{"series": "A molecule breaks one of a surface atom's bonds (the proton's relay: none; the surface: Si(100)-(2×1), with one H on each dimer atom; the site: 1; the bond: to *Si (a back bond); the atom's end groups: Br₂; the atom's bonds to the solid: 2; the earlier steps: 1 × HBr)", "what_changes": "the etchant", "here": "Br₂"}, {"series": "A molecule breaks one of a surface atom's bonds (the etchant: Br₂; the proton's relay: none; the atom's end groups: Br₂; the atom's bonds to the solid: 2; the earlier steps: 1 × HBr; the kind of bond: one to the solid)", "what_changes": "the surface and its site, and where an atom has unlike bonds the one that breaks", "here": "Si(100)-(2×1), with one H on each dimer atom; site 1; (*Si)₂SiBr₂; bond to *Si (a back bond)"}, {"series": "A molecule breaks one of a surface atom's bonds (the etchant: Br₂; the proton's relay: none; the surface: Si(100)-(2×1), with one H on each dimer atom; the site: 1; the atom's end groups at first: Br; the kind of bond: one to the solid; the earlier steps' gas: HBr)", "what_changes": "the number of earlier steps on that atom, and where an atom has unlike bonds the one that breaks", "here": "1, (*Si)₂SiBr₂, bond to *Si (a back bond)"}, {"series": "A molecule breaks one of a surface atom's bonds (the etchant: X₂; the proton's relay: none; the surface: Si(100)-(2×1), with one H on each dimer atom; the site: 1; the bond: to *Si (a back bond); the atom's end groups: X₂; the atom's bonds to the solid: 2; the earlier steps: 1 × HX)", "what_changes": "the halogen X", "here": "Br"}], "method": {"slab": "The slab was cut from the bulk crystal, with 7 atomic layers and an H-capped back. The lowest 2 layers and their H are held. For this record DFT relaxed all but the 32 held atoms of the slab's 82 (Si₅₆H₂₄Br₂), in a periodic cell of 10.87 by 10.87 Å at 90° (1.18 nm²) that is 27.5 Å high. The cell's sides and the held atoms' places were set beforehand, with our DFT code, another plane-wave PAW code.", "dft": "Plane-wave PAW DFT in VASP 6.6.1, with a cutoff of 500 eV, a 2×2 mesh of k-points shifted from Γ by 0.5 and 0.5 of a step, Gaussian smearing of 0.01 eV and a dipole correction. Each gas is one molecule in a box, at the same cutoff. The PAW datasets are VASP's Br_GW, H_GW and Si, whose projectors are applied in real space on slabs. Structures were converged on r²SCAN+rVV10's own forces, to 0.03 eV/Å unless a doubt says otherwise, by our optimiser, in which a learned potential only chooses the next point. Each energy is then a single point from a fresh start, with its total moment held at a whole number. Where a closed shell on a slab had orbitals that polarise easily, or a narrow gap, a start with opposed moments was tried too, and a triplet if that won, if the gap was narrow or, in r²SCAN+rVV10, if one atom had filled and empty levels close together. A molecule with a small gap was tried at other total moments. Other methods began from r²SCAN+rVV10's moments, and on a slab kept an open shell's total. The lowest state is given, and that search can miss a lower one. The values in HSE06-D3(BJ), rev-vdW-DF2 and RPBE are such single points on r²SCAN+rVV10's structures, and not those methods' own minima or saddles. RPBE has no dispersion term, so can put a state that dispersion binds, as it does a large adsorbed molecule, far too high. Short launches in RPBE start each run, seed its spins, and print the charges of r²SCAN+rVV10's orbitals, which they then hold still. Their energies and forces, of which VASP can warn, aren't used. HSE06's exact exchange is on VASP's coarser grid (PRECFOCK = Fast), which by an estimate puts about 1% of such cases off by 0.02 to 0.05 eV, or over 10% of a small value.", "search": "Paths were searched with the potential PET-MAD (PET-MAD-S 1.6, learned from r²SCAN without spin), with D3(BJ) added. From 2 choices of reacting atoms it relaxed 96 poses with the bonds half made, tried to climb from 3 of them to saddles, and drove the bonds from 10 other starts, and found 7 paths, repeats included. 2 of the lowest paths were then tried in DFT. A path, or another reaction altogether, may exist. Beside those counts, a second search from 22 new starts, with another learned potential, offered DFT no further path. Paths that begin after some other reaction were refused. Products with no other broken bond were also sought from every side of the bond. A further try sought open lines along which to lead the etchant to the bond, but none looked promising in PET-MAD, so DFT followed none.", "zero_point_terms": "They are harmonic, from the vibrations of 11 atoms at and around the reacting bonds, with all the others held. DFT's are from central differences of 0.03 Å, which soften the turning of an X–H, so that a free H₂'s or HF's reads up to about 200i cm⁻¹. "}, "known_errors": ["Where 17 saddles from the same search were set against experiments, mostly for small molecules on silicon and metals, r²SCAN+rVV10's energy from the gas was off by 0.38 eV on average (70% of their mean size), and too low in 16. Against seven measured activation energies of eliminations from silanes, halodisilanes and germanes in the gas, r²SCAN+rVV10 with zero-point terms was off by 0.18 eV on average (8%), and missed our mark on the changes between like reactions (0.28 eV off, or about 100% of their mean size). On those molecules ωB97M-V (7%) and CCSD(T) (5%) met our marks. The highest step of one atom's removal didn't predict the measured activation energies of eight whole etches of Si and SiO₂, and missed our mark. Three of those, all by halogens or their atoms, had a stage for which no path to a stable product was found, and the other five were off by 0.8 eV on average (about 80%). These checks, and any counts of repeated searches, are from calculations in our DFT code, another code. The quickest 26 of 28 steps that were searched afresh in both codes had the same sort of outcome, though in one a search found only a part of the path. Their r²SCAN+rVV10 barriers and other energies differed by a mean 0.018 eV (under 2%), and by at most 0.05 eV but for two reaction energies (0.13 and 0.28 eV), whose searches probably found different products. The other 2 weren't compared.", "In a random 44 steps with a whole barrier, a harder search from another seed moved that by a mean 0.04 eV (3%), and lowered no highest saddle by over 0.05 eV, but in two it found only a barrier 0.3 or 0.5 eV (5 or 48%) higher. Of eight with a partial or stray path, it lowered one by 1.05 eV (75% of those barriers' mean). Of 11 with no barrier, it gave a saddle in one. ", "Energies are electronic ones, extrapolated to no smearing, with no zero-point, thermal or entropy terms and no spin–orbit coupling. They hold for this slab and coverage, and the slab's size wasn't varied for this case.", "A surface that earlier steps prepared may not be in its lowest form. "], "doubts": ["In this step both of the molecule's halves form new bonds. A step in which one atom is taken and the rest escapes as a radical wasn't searched, and may be easier.", "This is the flat monohydride, whereas a wafer that was last cleaned in HF is rougher and richer in H."], "reacting_bonds": {"mechanism_searched": "The reacting Si atom gains Br, and the Si atom from which it parts gains Br.", "where_the_product's_search_began": "directly", "bonds_to_form": ["Si49–Br83", "Si41–Br84"], "bonds_to_break": ["Br83–Br84", "Si49–Si41"]}, "outcome": "No path for this step was found, so the barrier is unknown. The search ended thus: “The etchant had already reacted where the path began.” The product is the lowest that a separate search with the potential found, relaxed by DFT. That was the first search's, and a lower one was then found.", "values": [{"quantity": "barrier", "definition": "No path was found.", "eV": null}, {"quantity": "adsorption energy", "definition": "The energy of the adsorbed complex less that of the reactants apart. It's negative where the gas binds, before it reacts. Only places near the reacting sites were searched.", "eV": {"r²SCAN+rVV10": -0.39, "HSE06-D3(BJ)": -0.46, "rev-vdW-DF2": -0.45, "RPBE": 0.12}, "agreement": "The slab's 3 methods with dispersion agree on the sign, and span 0.07 eV, or 18% of r²SCAN+rVV10's value. RPBE, without dispersion, has the opposite sign to r²SCAN+rVV10.", "zero_point_term_to_add_eV": {"r²SCAN+rVV10": 0.01}}, {"quantity": "reaction energy", "definition": "The energy of the surface after the step less that of the reactants apart. It's negative where the step releases energy.", "eV": {"r²SCAN+rVV10": -1.12, "HSE06-D3(BJ)": -1.13, "rev-vdW-DF2": -1.08, "RPBE": -0.2}, "agreement": "The slab's 3 methods with dispersion agree on the sign, and span 0.05 eV, or 4% of r²SCAN+rVV10's value. RPBE, without dispersion, has the same sign as r²SCAN+rVV10.", "zero_point_term_to_add_eV": {"r²SCAN+rVV10": 0.02}}, {"quantity": "reaction energy to the lowest product found", "definition": "The same equation's energy, to the lowest product of a separate search over sites and conformers, which a learned potential proposed and DFT relaxed. No path to that product was calculated. This case's series take this value. Its route or site: directly. In it Si41 is bonded to Si50, Br84, Si37 and Si34; Si49 is bonded to Br80, Br83, Br81, Si48 and Br84; Br83 is bonded to Si49; Br84 is bonded to Si41 and Si49.", "eV": {"r²SCAN+rVV10": -1.39, "HSE06-D3(BJ)": -1.47, "rev-vdW-DF2": -1.32, "RPBE": -0.35}, "agreement": "The slab's 3 methods with dispersion agree on the sign, and span 0.15 eV, or 11% of r²SCAN+rVV10's value. RPBE, without dispersion, has the same sign as r²SCAN+rVV10."}], "states": {"about": "All of these are r²SCAN+rVV10's, unless a key names another method. An atom's number is its place in the cell, and a bonded neighbour is any atom within about 1.3 times the sum of the covalent radii, which at a saddle can be a mere contact. Energies count from the surface before the step, with any arriving gas far away. Stiff vibrations are the harmonic ones above 1300 cm⁻¹, of the atoms around the reacting bonds alone. A slab's gap and edges are those of the whole thin slab at its k-points, surface states and underside included, so they aren't the material's own. Those points omit Γ, so they can overstate even the slab's gap, and serve only to compare states. Where a molecule has no bound empty level, its LUMO is a state of its box. The dipole is the whole cell's, and is positive where its positive end is on top. Bader's charges are left out where their basins were doubtful, and on a slab with covalent bonds between like atoms, where their signs can mislead. Hirshfeld's are on another scale, and are usually several times smaller. ", "in_order": [{"state": "the surface before the step", "is": "a minimum", "lengths_Å": {"Si49–Si41": 2.34}, "stiff_vibrations_per_cm": [2167], "bonded_neighbours_Å": {"Si41": "Si49 2.34, Si37 2.36, Si50 2.36, Si34 2.37", "Si49": "Br80 2.23, Br81 2.24, Si48 2.34, Si41 2.34"}, "hirshfeld_charges_e": {"Si41": -0.01, "Si49": 0.14}, "gap_eV": {"r²SCAN+rVV10": 1.73, "HSE06-D3(BJ)": 2.16}, "band_edges_from_the_vacuum_eV": {"r²SCAN+rVV10": {"highest_filled": -5.41, "lowest_empty": -3.68}, "HSE06-D3(BJ)": {"highest_filled": -5.67, "lowest_empty": -3.51}}, "dipole_e_Å": -0.06}, {"state": "the arriving gas", "is": "a molecule of Br₂", "lengths_Å": {"Br83–Br84": 2.29}, "bonded_neighbours_Å": {"Br83": "Br84 2.29", "Br84": "Br83 2.29"}, "hirshfeld_charges_e": {"Br83": 0.0, "Br84": 0.0}, "homo_lumo_gap_eV": {"r²SCAN+rVV10": 2.64, "HSE06-D3(BJ)": 3.7}}, {"state": "the adsorbed complex", "is": "a minimum off the path, the lowest that was found with the gas whole, which may lie at another site", "energy_eV": -0.39, "lengths_Å": {"Br83–Br84": 2.35, "Br84–H74": 2.11, "Br84–Si51": 3.29}, "stiff_vibrations_per_cm": [2199], "bonded_neighbours_Å": {"Si51": "H74 1.52, Si46 2.35, Si43 2.36, Si56 2.41", "H74": "Si51 1.52", "Br83": "Br84 2.35", "Br84": "Br83 2.35"}, "hirshfeld_charges_e": {"Si51": 0.07, "H74": -0.07, "Br83": -0.03, "Br84": 0.05}, "gap_eV": {"r²SCAN+rVV10": 1.24, "HSE06-D3(BJ)": 1.84}, "dipole_e_Å": -0.25}, {"state": "the surface after the step", "is": "a minimum", "energy_eV": -1.12, "lengths_Å": {"Si49–Br83": 2.27, "Si41–Br84": 2.31, "Br83–Br84": 3.22, "Si49–Si41": 4.26}, "stiff_vibrations_per_cm": [2181], "bonded_neighbours_Å": {"Si41": "Br84 2.31, Si34 2.34, Si50 2.34, Si37 2.38", "Si49": "Br80 2.25, Br81 2.27, Br83 2.27, Br84 2.88, Si48 2.50", "Br83": "Si49 2.27", "Br84": "Si41 2.31, Si49 2.88"}, "hirshfeld_charges_e": {"Si41": 0.08, "Si49": 0.2, "Br83": -0.05, "Br84": 0.02}, "gap_eV": {"r²SCAN+rVV10": 1.75, "HSE06-D3(BJ)": 2.19}, "band_edges_from_the_vacuum_eV": {"r²SCAN+rVV10": {"highest_filled": -5.68, "lowest_empty": -3.94}, "HSE06-D3(BJ)": {"highest_filled": -5.95, "lowest_empty": -3.76}}, "dipole_e_Å": -0.25, "other_bonds_since_the_reactants": "Si49–Br84 formed"}]}, "structures": {"about": "Positions in Å of the reacting groups and the atoms that hold them, with the vacuum along +z. The minima and saddles are r²SCAN+rVV10's. The slab is periodic in its plane, so two bonded atoms may be printed a cell apart.", "the surface before the step": "Si34 2.70 8.19 12.47; Si37 5.40 5.38 12.31; Si41 4.14 6.78 13.72; Si48 1.38 4.01 13.72; Si49 2.75 5.40 15.01; Si50 5.94 7.66 14.95; Br80 1.47 6.64 16.35; Br81 3.92 4.26 16.53", "the surface after the step": "Si34 2.74 8.29 12.25; Si37 5.32 5.36 12.37; Si41 4.18 7.04 13.62; Si48 1.44 3.86 14.03; Si49 2.30 4.32 16.32; Si50 5.99 7.71 14.93; Br80 0.52 5.26 17.31; Br81 2.53 2.42 17.53; Br83 4.23 5.25 17.10; Br84 2.37 6.91 15.06"}, "run_times": ["r²SCAN+rVV10 relaxation in VASP, with the learned potential PET-MAD choosing the steps (80 atoms): 707 s on 16 vCPUs (AMD EPYC).", "r²SCAN+rVV10 single point in VASP, after a rough start in RPBE, 17 runs (80 to 84 atoms): 287 to 1,157 s each on 32 vCPUs (AMD EPYC, Intel Xeon).", "search for the lowest product with the learned potential PET-MAD and D3(BJ), 2 runs (82 to 84 atoms): 198 to 323 s each on 16 vCPUs (AMD EPYC).", "r²SCAN+rVV10 relaxation in VASP, with the learned potential PET-MAD choosing the steps, 13 runs (80 to 84 atoms): 257 to 747 s each on 32 vCPUs (AMD EPYC, Intel Xeon).", "r²SCAN+rVV10 relaxation of a molecule in VASP, with the learned potential PET-MAD choosing the steps, 2 runs (2 atoms): 61 to 223 s each on 8 vCPUs (AMD EPYC).", "r²SCAN+rVV10 single point of a molecule in VASP, after a rough start in RPBE, 2 runs (2 atoms): 95 to 199 s each on 8 vCPUs (AMD EPYC).", "relaxations with the learned potential PET-MAD and D3(BJ) (82 atoms): 131 s on 8 vCPUs (AMD EPYC).", "search for the step's paths with the learned potential PET-MAD and D3(BJ), 2 runs (84 atoms): 900 to 1,891 s each on 16 vCPUs (Intel Xeon).", "starts for a second search with the learned potential PET-MAD and D3(BJ), 2 runs (84 atoms): 191 to 312 s each on 8 vCPUs (Intel Xeon).", "searches for saddles and their ends with a learned potential, and not DFT, 2 runs (84 atoms): 99 to 225 s each on one shared H100.", "r²SCAN+rVV10 search for saddles and their ends in VASP, with the learned potential PET-MAD choosing the steps, 2 runs (84 atoms): 43,520 to 44,177 s each on 32 vCPUs (Intel Xeon).", "rev-vdW-DF2 single point of a molecule in VASP, after a rough start in RPBE (2 atoms): 129 s on 8 vCPUs (Intel Xeon).", "RPBE single point of a molecule in VASP, after a rough start in RPBE (2 atoms): 41 s on 8 vCPUs (AMD EPYC).", "HSE06-D3(BJ) single point of a molecule in VASP, after a rough start in RPBE (2 atoms): 54 s on 8 vCPUs (Intel Xeon).", "rev-vdW-DF2 single point in VASP, after a rough start in RPBE, 7 runs (82 to 84 atoms): 285 to 848 s each on 16 vCPUs (AMD EPYC, Intel Xeon).", "RPBE single point in VASP, after a rough start in RPBE, 7 runs (82 to 84 atoms): 130 to 581 s each on 16 vCPUs (AMD EPYC, Intel Xeon).", "HSE06-D3(BJ) single point in VASP, after a rough start in RPBE, 7 runs (82 to 84 atoms): 818 to 3,846 s each on 32 vCPUs (AMD EPYC, Intel Xeon).", "r²SCAN+rVV10 force constants by finite differences in VASP, 7 runs (82 to 84 atoms): 3,411 to 9,948 s each on 32 vCPUs (AMD EPYC, Intel Xeon).", "r²SCAN+rVV10 force constants by finite differences in VASP (2 atoms): 281 s on 8 vCPUs (AMD EPYC).", "single points on a second search's paths with the learned potential PET-MAD and D3(BJ) (84 atoms): 49 s on 4 vCPUs (AMD EPYC).", "search for open lines to the bond with the learned potential PET-MAD and D3(BJ) (84 atoms): 340 s on 16 vCPUs (Intel Xeon).", "search for an intact product with the learned potential PET-MAD and D3(BJ) (84 atoms): 291 s on 16 vCPUs (Intel Xeon)."]}